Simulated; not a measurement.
{"material": "amorphous SiO₂/largely crystalline HfO₂ with an oxide layer of 75% Sn and 25% C", "family": "dipole layers between amorphous silica and largely crystalline hafnia", "design": {"dopant": "C", "codopant": "Sn", "share": 75}, "added_cations_1e14_per_cm2": {"C": 1.81, "Sn": 5.44}, "method": "Learned potentials made this structure. NEP89 quenched the two films, and PET-MAD relaxed them, and then, with every mass set to 25 u, melted the middle of the stack at 5000 K, held it at 3200 K for 4.5 ps, cooled it to 1400 K in 9 ps and then to 100 K, and relaxed it. r²SCAN at 500 eV (PAW, Γ point, dipole correction) then relaxed it for up to 12 steps, towards 0.12 eV/Å. Atoms tagged 0 stayed where the potentials put them, and those tagged 2 moved as one body. The undoped stacks' and crystalline oxides' values were calculated beforehand in the DFT code, with the same PAW files. A threshold shift is the vacuum step of a blank, which is the same stack with a layer of HfO₂, less this stack's. In trials with C alone, no chain of bonds joined the silica to the hafnia in 12 of 16 cells. The shift of such a cell is that of two separate faces with the oxide between them, and not of a bonded gate stack. About half of the carbon was free CO₂.", "check_against_measurements": "This method missed its check: for six elements, differences between mean shifts were 0.32 V off, where 0.25 was allowed and predicting no change gives 0.44. That supports a large change's direction, and not its size. The other quantities are unchecked. No measured shift was compared for C. No measured shift was compared for Sn.", "limits": "There is no silicon channel, gate metal or fixed charge, and the layer was put at the interface by hand. The potentials have no explicit long-range electrostatics. PET-MAD's energies favour large dipoles more than r²SCAN's do, so it probably exaggerates differences between layers. The slab's free faces can set its gap. The melt's height is fixed by an assumed volume for each oxide, which the added thickness mostly repeats.", "note": "This is one small glass. Its step scatters from glass to glass by 0.6 to 1.2 V, depending on the layer, so only the mean of many is a prediction. A state's shares are as the DFT code divides it among the atoms, and another division would give other shares.", "zero_of_the_shifts": "The blank only adds HfO₂ to HfO₂, which should shift nothing, yet its vacuum step lies 0.26 ± 0.05 V from that of the stack with no layer, for an unknown cause. So the zero of these shifts is unsure by about that much, and those from the blank were mostly more negative than the measured ones. This layer's mean shift is negative from the blank and positive from the stack with no layer, so the calculation doesn't show which way it moves a threshold.", "threshold_shift_of_all_cells_V": {"mean": -0.036, "standard_error": 0.083, "cells": 109, "mean_from_the_stack_with_no_layer": 0.243}, "r2SCAN": {"vacuum_step_hafnia_less_silica_eV": -1.734, "slab_gap_eV": 3.174, "highest_filled_state_shares": {"O": 0.96, "Si": 0.0, "Hf": 0.04, "Sn": 0.01, "C": 0.0}, "lowest_empty_state_shares": {"O": 0.59, "Si": 0.03, "Hf": 0.05, "Sn": 0.33, "C": 0.0}, "threshold_shift_V": 0.184, "largest_force_left_eV_per_angstrom": 0.088, "dopants": {"C": {"effective_coordination_number": 2.95, "oxygen_bond_angstrom": 1.282, "share_of_its_oxygens_on_Si": 0.0, "share_of_its_oxygens_on_Hf": 0.67}, "Sn": {"effective_coordination_number": 4.56, "oxygen_bond_angstrom": 1.992, "share_of_its_oxygens_on_Si": 0.36, "share_of_its_oxygens_on_Hf": 0.56}}, "Si_O_Si_bridges": 43, "oxygens_on_one_Si": 10, "O_O_bonds": 0}, "structure_from_the_learned_potentials": {"cell_angstrom": [10.5, 10.5, 30.0], "elements": "O O Si O O O O O O O Si O O O Si Si O O Si Si O O Si Si O O Si O Si Si O Si Si Si Si Si O Si Si O Si O Si O O O O O Si O O O O O O Si O O O O O O O Si O O Si O O O O O Hf O O Hf O O O O O Hf Hf Hf O Hf O O O O Hf O O O Hf O O Hf Hf O O O O O O O Hf O O O Hf Hf Hf O O O O O O O O Hf O O O Hf Hf Hf O Hf O Hf O O Hf O O O O Hf Hf Hf O O Sn C Sn O Sn O Sn Sn O O Sn O O O O O O O O O O O O C", "tags": "010111010010110100001001011111000111000000000101000011110111110111111000211212212211112222212211112211211212211121122121221121121222211211221221111111111111111111111111", "positions_angstrom": [[8.918, 8.432, 8.541], [3.425, 10.48, 14.79], [9.775, 1.052, 7.308], [7.633, 9.84, 10.277], [9.797, 8.623, 11.136], [5.531, 0.413, 11.232], [4.837, 8.443, 8.139], [0.668, 6.533, 14.327], [6.283, 1.078, 8.755], [0.777, 1.049, 6.72], [7.744, 6.092, 11.868], [5.702, 6.305, 5.711], [0.591, 0.556, 11.31], [5.096, 6.722, 10.141], [7.134, 6.383, 6.583], [1.373, 3.322, 13.881], [3.78, 4.45, 5.456], [2.109, 9.531, 5.595], [1.842, 8.138, 6.437], [5.511, 2.351, 8.11], [10.43, 0.226, 19.105], [2.535, 3.349, 7.41], [4.111, 5.93, 6.107], [8.526, 3.37, 10.561], [6.579, 3.515, 7.887], [3.193, 0.306, 12.315], [0.33, 1.597, 10.154], [3.532, 6.028, 11.92], [2.319, 0.309, 13.68], [8.558, 8.507, 10.115], [4.159, 5.885, 7.731], [8.142, 3.76, 7.609], [2.794, 3.078, 8.979], [7.358, 4.268, 16.929], [2.36, 4.967, 11.551], [10.493, 5.678, 13.119], [8.94, 2.442, 7.008], [2.239, 0.499, 6.294], [9.228, 8.556, 6.951], [8.087, 7.658, 6.181], [5.133, 6.892, 8.574], [8.111, 5.044, 6.584], [3.501, 2.99, 6.145], [4.367, 2.756, 9.178], [4.866, 2.257, 6.635], [10.053, 2.876, 10.828], [2.849, 6.98, 5.788], [7.866, 4.521, 11.492], [3.508, 9.333, 8.469], [3.264, 0.193, 7.575], [6.653, 6.576, 8.125], [2.259, 8.384, 8.006], [7.819, 7.136, 10.63], [0.918, 5.732, 11.76], [2.434, 3.862, 12.766], [4.231, 9.971, 11.441], [0.204, 7.961, 6.493], [2.528, 4.34, 10.052], [7.571, 2.067, 10.674], [6.219, 6.398, 12.548], [4.642, 8.5, 12.062], [7.191, 5.323, 15.734], [8.663, 4.085, 9.12], [6.786, 0.714, 10.259], [3.502, 9.688, 10.018], [8.995, 6.299, 12.898], [4.846, 6.925, 11.714], [1.761, 1.967, 9.492], [1.626, 3.852, 15.427], [9.102, 10.183, 6.698], [2.8, 1.732, 5.363], [9.939, 0.973, 8.928], [10.388, 7.965, 24.211], [5.159, 9.834, 20.872], [8.576, 10.39, 20.948], [6.887, 2.717, 24.213], [5.285, 5.045, 20.817], [1.64, 4.01, 24.585], [3.388, 1.242, 22.823], [8.476, 5.029, 21.014], [10.386, 9.216, 22.627], [3.388, 2.716, 24.211], [7.34, 9.885, 16.493], [10.426, 9.199, 20.465], [10.306, 5.341, 19.158], [6.829, 3.499, 20.604], [8.638, 1.571, 24.637], [3.388, 6.493, 22.825], [6.889, 6.492, 22.825], [8.636, 9.26, 24.585], [8.638, 5.38, 23.112], [3.649, 7.433, 19.452], [10.388, 6.494, 22.821], [1.636, 1.569, 24.635], [1.753, 1.206, 18.969], [1.697, 2.569, 20.659], [8.825, 2.625, 20.306], [0.005, 3.744, 20.471], [3.388, 7.966, 24.212], [5.137, 1.57, 24.637], [3.642, 2.284, 18.855], [8.855, 7.885, 20.57], [10.387, 1.243, 22.824], [5.232, 0.131, 16.961], [1.692, 10.406, 20.96], [5.138, 6.82, 24.637], [5.712, 6.579, 15.348], [6.887, 9.215, 22.628], [10.387, 3.967, 22.631], [7.14, 0.469, 14.654], [5.025, 6.089, 19.002], [8.553, 1.025, 18.964], [6.889, 7.965, 24.212], [0.543, 2.908, 18.503], [1.475, 7.885, 20.562], [5.133, 4.01, 24.586], [8.634, 4.012, 24.587], [4.982, 6.166, 17.085], [6.888, 1.243, 22.825], [6.576, 7.25, 19.659], [8.64, 6.819, 24.637], [5.138, 0.129, 23.112], [8.234, 1.099, 17.065], [1.624, 5.161, 20.972], [3.387, 3.966, 22.627], [3.501, 3.556, 20.568], [7.005, 9.053, 20.487], [1.636, 0.13, 23.11], [7.371, 9.804, 18.661], [5.137, 5.38, 23.113], [5.137, 9.26, 24.585], [8.636, 0.131, 23.112], [6.887, 3.965, 22.629], [9.332, 9.058, 16.834], [3.274, 9.112, 20.498], [1.636, 9.26, 24.583], [1.365, 5.828, 17.182], [6.711, 1.97, 19.225], [3.388, 9.214, 22.628], [10.388, 2.716, 24.213], [1.736, 6.331, 19.282], [1.637, 5.38, 23.113], [1.636, 6.82, 24.637], [1.941, 1.016, 17.013], [2.223, 6.626, 15.52], [8.086, 0.095, 13.917], [0.354, 4.094, 16.959], [3.882, 6.347, 14.579], [5.296, 1.856, 17.885], [1.484, 1.718, 13.864], [3.198, 10.034, 16.678], [8.442, 6.268, 19.456], [8.699, 7.118, 17.629], [7.103, 4.813, 18.575], [10.11, 9.913, 12.555], [5.138, 2.57, 21.084], [3.087, 10.069, 18.778], [0.04, 8.087, 18.461], [8.696, 9.466, 14.16], [1.172, 9.648, 13.69], [8.919, 3.828, 16.907], [6.129, 3.215, 16.746], [10.446, 4.077, 13.536], [3.282, 4.945, 19.056], [6.322, 8.355, 15.726], [8.561, 0.776, 12.927], [2.577, 8.182, 16.652], [9.548, 8.11, 17.625]]}, "structure_after_r2SCAN": {"cell_angstrom": [10.5, 10.5, 30.0], "elements": "O O Si O O O O O O O Si O O O Si Si O O Si Si O O Si Si O O Si O Si Si O Si Si Si Si Si O Si Si O Si O Si O O O O O Si O O O O O O Si O O O O O O O Si O O Si O O O O O Hf O O Hf O O O O O Hf Hf Hf O Hf O O O O Hf O O O Hf O O Hf Hf O O O O O O O Hf O O O Hf Hf Hf O O O O O O O O Hf O O O Hf Hf Hf O Hf O Hf O O Hf O O O O Hf Hf Hf O O Sn C Sn O Sn O Sn Sn O O Sn O O O O O O O O O O O O C", "tags": "010111010010110100001001011111000111000000000101000011110111110111111000211212212211112222212211112211211212211121122121221121121222211211221221111111111111111111111111", "positions_angstrom": [[8.918, 8.432, 8.541], [3.566, 10.382, 14.656], [9.775, 1.052, 7.308], [7.694, 9.851, 10.269], [9.831, 8.573, 11.144], [5.574, 0.352, 11.221], [4.837, 8.443, 8.139], [0.746, 6.434, 14.348], [6.283, 1.078, 8.755], [0.777, 1.049, 6.72], [7.788, 6.078, 11.868], [5.702, 6.305, 5.711], [0.632, 0.524, 11.267], [5.106, 6.705, 10.146], [7.134, 6.383, 6.583], [1.403, 3.217, 13.835], [3.78, 4.45, 5.456], [2.109, 9.531, 5.595], [1.842, 8.138, 6.437], [5.511, 2.351, 8.11], [10.788, 0.045, 18.95], [2.535, 3.349, 7.41], [4.111, 5.93, 6.107], [8.538, 3.356, 10.554], [6.579, 3.515, 7.887], [3.223, 0.314, 12.248], [0.344, 1.588, 10.138], [3.552, 5.961, 11.917], [2.391, 0.237, 13.628], [8.586, 8.501, 10.116], [4.159, 5.885, 7.731], [8.142, 3.76, 7.609], [2.794, 3.078, 8.979], [7.61, 4.172, 16.762], [2.369, 4.917, 11.535], [10.527, 5.607, 13.137], [8.94, 2.442, 7.008], [2.239, 0.499, 6.294], [9.228, 8.556, 6.951], [8.087, 7.658, 6.181], [5.133, 6.892, 8.574], [8.111, 5.044, 6.584], [3.501, 2.99, 6.145], [4.367, 2.756, 9.178], [4.866, 2.257, 6.635], [10.06, 2.853, 10.829], [2.849, 6.98, 5.788], [7.889, 4.512, 11.49], [3.508, 9.333, 8.469], [3.264, 0.193, 7.575], [6.653, 6.576, 8.125], [2.259, 8.384, 8.006], [7.84, 7.137, 10.646], [0.935, 5.683, 11.772], [2.439, 3.76, 12.696], [4.262, 9.935, 11.422], [0.204, 7.961, 6.493], [2.517, 4.349, 10.019], [7.566, 2.071, 10.668], [6.255, 6.378, 12.554], [4.631, 8.462, 12.066], [7.399, 5.221, 15.568], [8.663, 4.085, 9.12], [6.812, 0.703, 10.246], [3.512, 9.658, 10.017], [9.036, 6.26, 12.915], [4.849, 6.887, 11.721], [1.771, 1.962, 9.486], [1.737, 3.707, 15.36], [9.102, 10.183, 6.698], [2.8, 1.732, 5.363], [9.939, 0.973, 8.928], [10.768, 7.761, 24.062], [5.531, 9.69, 20.734], [8.95, 10.221, 20.793], [7.268, 2.513, 24.065], [5.646, 4.858, 20.674], [2.021, 3.806, 24.437], [3.768, 1.038, 22.675], [8.867, 4.858, 20.853], [10.766, 9.012, 22.479], [3.768, 2.512, 24.063], [7.724, 9.747, 16.283], [10.786, 9.028, 20.311], [10.647, 5.145, 18.957], [7.184, 3.317, 20.456], [9.018, 1.367, 24.489], [3.768, 6.289, 22.677], [7.269, 6.288, 22.677], [9.016, 9.056, 24.437], [9.018, 5.176, 22.964], [4.024, 7.269, 19.349], [10.769, 6.29, 22.673], [2.017, 1.365, 24.487], [2.083, 1.062, 18.845], [2.052, 2.42, 20.508], [9.171, 2.445, 20.191], [0.346, 3.573, 20.332], [3.768, 7.762, 24.064], [5.518, 1.366, 24.488], [3.994, 2.141, 18.728], [9.209, 7.719, 20.436], [10.768, 1.039, 22.676], [5.542, -0.011, 16.819], [2.054, 10.241, 20.82], [5.519, 6.616, 24.489], [5.954, 6.512, 15.161], [7.267, 9.011, 22.48], [10.767, 3.763, 22.482], [7.189, 0.511, 14.56], [5.396, 5.934, 18.839], [8.933, 0.886, 18.767], [7.269, 7.761, 24.064], [0.781, 2.709, 18.372], [1.845, 7.731, 20.411], [5.514, 3.806, 24.437], [9.015, 3.808, 24.439], [5.277, 6.188, 16.945], [7.268, 1.039, 22.677], [6.923, 7.108, 19.548], [9.02, 6.615, 24.489], [5.518, -0.075, 22.964], [8.619, 0.956, 16.864], [1.972, 4.998, 20.812], [3.768, 3.762, 22.479], [3.874, 3.394, 20.417], [7.372, 8.923, 20.318], [2.017, -0.074, 22.962], [7.753, 9.659, 18.476], [5.518, 5.176, 22.964], [5.517, 9.056, 24.437], [9.017, -0.073, 22.964], [7.268, 3.761, 22.481], [9.694, 8.869, 16.674], [3.646, 8.961, 20.346], [2.016, 9.056, 24.435], [1.728, 5.71, 17.073], [7.084, 1.836, 19.02], [3.768, 9.01, 22.48], [10.768, 2.512, 24.065], [2.138, 6.185, 19.146], [2.017, 5.176, 22.964], [2.017, 6.616, 24.489], [2.308, 0.944, 16.9], [2.403, 6.616, 15.39], [8.158, 0.149, 13.862], [0.583, 4.045, 16.935], [4.07, 6.352, 14.473], [5.622, 1.713, 17.728], [1.489, 1.604, 13.815], [3.519, 9.934, 16.548], [8.782, 6.117, 19.314], [9.029, 6.942, 17.481], [7.386, 4.712, 18.415], [10.21, 9.877, 12.523], [5.51, 2.383, 20.921], [3.421, 9.922, 18.64], [0.361, 7.911, 18.335], [8.868, 9.61, 14.277], [1.283, 9.53, 13.613], [9.168, 3.742, 16.751], [6.382, 3.115, 16.609], [10.478, 4.003, 13.53], [3.666, 4.788, 18.9], [6.636, 8.262, 15.513], [8.593, 0.686, 12.78], [2.771, 8.131, 16.55], [9.886, 7.932, 17.48]]}, "run_times": ["melt and quench of 2 cells with the learned potential PET-MAD, 64 runs (168 atoms): 2,251 to 5,944 s each on 4 vCPUs (AMD EPYC, Intel Xeon).", "r²SCAN relaxation, 119 runs (168 atoms): 182 to 920 s each on 16 vCPUs (AMD EPYC, Intel Xeon).", "HSE06 single point, 4 runs (168 atoms): 528 to 928 s each on 16 vCPUs (AMD EPYC, Intel Xeon)."]}